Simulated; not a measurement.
{"formula": "Ni2PtGe", "space_group": "P4/mmm", "property": "electric field gradients and quadrupole couplings", "method": {"name": "r²SCAN", "program": "our DFT code", "known_error": "These runs use's own PAW data, which differ from the ground state's."}, "notes": ["The gradients are for atoms at rest. Vzz is the tensor's principal value of largest size. A coupling is the size of eQVzz/h, for the isotope's tabulated quadrupole moment Q (Stone, IAEA, INDC(NDS)-0833, 2021).", "Spin–orbit coupling is left out, which can move the gradients at and beside Pt. In our tests it moved some heavy elements' by next to nothing, and Bi's in Bi₂Se₃ by over half.", "We haven't compared a gradient at Pt with measurement, so the known error doesn't cover it."], "caution": "Some of these results are doubtful; see the notes after them.", "structure": {"cell": {"a": 3.698, "c": 3.651}, "sites": [["Ni", "2e", 0, 0.5, 0.5], ["Pt", "1a", 0, 0, 0], ["Ge", "1c", 0.5, 0.5, 0]], "relaxed_in": "r²SCAN", "starting_structure": "a calculated one from the Alexandria database"}, "values": {"sites": {"Ni": {"Vzz_1e21_V_per_m2": -4.11, "asymmetry": 0.28, "isotope": "61Ni", "quadrupole_coupling_size_MHz": 16.1, "highest_NQR_line_MHz": 8.17}, "Pt": {"Vzz_1e21_V_per_m2": -23.6, "asymmetry": 0.0, "Vzz_axis": "along c"}, "Ge": {"Vzz_1e21_V_per_m2": 0.04, "asymmetry": 0.0, "isotope": "73Ge", "quadrupole_coupling_size_MHz": 0.205, "highest_NQR_line_MHz": 0.034}}}, "ground_state": {"method": "r²SCAN", "program": "our DFT code", "energy_above_hull_meV_per_atom": 17, "magnetic_order": "none"}, "notes_on_the_results": {"notes": ["By Löwdin's projections in our DFT code, Pt's d orbitals hold 9.00 electrons, and dxy + dx²−y² − (dxz + dyz)/2 − dz² is −0.07, with z along the axis of Vzz. These counts move charge from anions to cations, so they compare only between sites with like neighbours, and to about 0.03 electron. A positive imbalance makes Vzz more positive, but uneven p orbitals, which aren't counted, often outweigh it.", "The gradient at Pt is what is left of large parts that cancel.", "The gradient at Ni is less sure than the known error says. In our repeats of gradients over 0.3 × 10²¹ V/m² that passed our other checks, our DFT code's and VASP's sizes differed by over a quarter at 17 of 48 sites of Ni, against 4% of the sites of most other elements.", "At Ni and Ge, a coarser mesh of k-points may change the gradient by up to a quarter, or by 0.04 × 10²¹ V/m² where it is small."]}, "run_times": {"this_property": ["Our DFT code, r²SCAN single point with electric field gradients (4 atoms, 19,800 k-points): 74 s on 4 vCPUs (Intel Xeon).", "Our DFT code, r²SCAN single point with electric field gradients on a coarser k-mesh as a check (4 atoms, 7,680 k-points): 22 s on 4 vCPUs (Intel Xeon).", "Our DFT code, r²SCAN single point (4 atoms, 4,056 k-points): 25 s on 4 vCPUs (AMD EPYC).", "Together these used 8.1 vCPU-minutes."]}}